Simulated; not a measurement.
{"formula": "BiInTaO6", "space_group": "P4_2nm", "property": "optical response and colour of a metal", "method": {"name": "r²SCAN", "program": "dft", "known_error": "In our tests on 21 metals, its reflectance near 633 nm missed the measured one by 4 percentage points in the median, but by 19 to 28 in copper, TiN and AuAl₂, and in an earlier test by 38 in VN."}, "notes": ["The spectrum is that of independent particles, without local fields or spin–orbit coupling. The free electrons' damping isn't calculated, but taken as 0.1 eV. The transitions between bands are smeared by 0.1 eV, and their lifetimes, which would smooth peaks and dips, are left out.", "A reflectance is a flat surface's at normal incidence, and the colour is that of its mirror reflection in daylight. They and ε are means over polarisations. The film is free-standing and has that mean ε, and the sunlight is AM1.5G. The sphere is far smaller than the wavelength, and a value for a range is a mean over photon energy. The dip is the lowest clear local minimum from 390 to 750 nm, and its place is only rough.", "The lowest plasmon is taken as the first energy at which ε₁ rises through zero with an ε₂ under 2, or under 5 if that zero is sharp. The strongest peak of energy loss can lie far higher."], "caution": "The crystal's structure or ground state is in some doubt; see the notes after the results.", "values": {"unscreened_plasma_energy_of_free_electrons_eV": 2.29, "least_unscreened_plasma_energy_over_polarisations_eV": 0.75, "polarisation_of_plasmon_and_onset": "across c", "lowest_plasmon_eV": 1.2, "interband_onset_eV": null, "width_of_clear_window_above_plasmon_eV": 0.41, "reflectance_percent": {"450 nm": 12, "550 nm": 21, "633 nm": 21, "650 nm": 20}, "permittivity_at_633_nm": {"ε1": 6.0, "ε2": 3.0}, "dip_in_reflectance": {"wavelength_nm": 430, "reflectance_percent": 11}, "interband_ε2": {"0.5 eV": 5.8, "0.75 eV": 0.21, "1 eV": 0.0, "1.25 eV": 0.07, "1.5 eV": 0.37, "2 eV": 3.1, "3 eV": 1.2, "5 eV": 1.4}, "colour_CIELAB": {"L*": 53, "a*": -6, "b*": 17, "C*": 18}, "sunlight_absorbed_by_an_opaque_piece_percent": 74, "daylight_through_a_10_nm_film_percent": 67, "width_of_hyperbolic_range_eV": 0.48, "absorption_of_a_small_sphere_in_water_um2_per_um3": {"400 to 700 nm": 11, "700 to 1350 nm": 11}, "mean_interband_ε2_from_800_to_2500_nm": 0.61}, "structure": {"cell": {"a": 4.886, "c": 9.988}, "sites": [["Bi", "2a", 0, 0, 0], ["In", "2a", 0, 0, 0.3275], ["Ta", "2a", 0, 0, 0.667], ["O", "4c", 0.1814, 0.1814, 0.5045], ["O", "4c", 0.1923, 0.1923, 0.8088], ["O", "4c", 0.2103, 0.2103, 0.1648]], "relaxed_in": "r²SCAN", "starting_structure": "a calculated one from the Alexandria database"}, "ground_state": {"method": "r²SCAN", "program": "dft", "energy_above_hull_meV_per_atom": 99, "magnetic_order": "none"}, "notes_on_the_results": {"notes": ["The free electrons' plasma energy is 2.29 eV (2.8 across c and 0.7 along c). The plasmon is given for light polarised across c, where the crystal conducts best. With the transitions between bands, the lowest plasmon lies at 1.20 eV, where that polarisation's ε₁ rises through zero and ε₂, with the free electrons' part, is 0.50. By axis, the lowest plasmons are: 1.20 eV across c and none under 8 eV (a zero at 0.18 eV is too damped) along c.", "Up to 8 eV, the mean ε₂ of the transitions between bands has local peaks of 3.7 at 2.3 eV, 3.5 at 3.7 eV and 7.8 at 5.9 eV. For light polarised across c, the ε₂ of the transitions between bands is already over 1 at 0.3 eV, the lowest energy that is looked at, so no onset is given. But it falls under 1 higher up. Counting only energies below 5 eV, it stays there longest from 0.64 eV, and that stretch ends at 1.61 eV. It stays under 1 from the plasmon up to 1.61 eV, which is a clear window of 0.41 eV.", "At 633 nm, depending on the polarisation, it reflects 18% across c and 27% along c, a contrast of 9 points.", "Between 0.5 and 5 eV, a small sphere of it in water absorbs with its most prominent peak at 0.98 eV, where its cross-section for each volume is 87 μm² per μm³ and ε is −3.5 + 0.80i for the polarisation that absorbs most. The sphere's plasmon needs ε₁ near −3.5 and a small ε₂.", "From 0.67 eV to 1.15 eV the crystal is hyperbolic: ε₁ is negative for one polarisation and positive for another, and in both larger in size than ε₂. The loss matters least at 0.80 eV, where ε is −8.6 + 1.5i across c and 3.9 + 0.21i along c. Its lower end is set by the positive ε₁, and just beyond it ε is 1.6 + 1.7i along c. Its upper end is set by the negative ε₁, and just beyond it ε is −0.51 + 0.53i across c.", "The remaining notes are on the crystal's structure and ground state.", "By the formula's charges, its Bi has a partly filled s shell, so in the real crystal those ions may split into two valences and open a gap. In our tests BaBiO₃, SrBiO₃ and BiO₂ were metals with one Bi site, but had gaps in lower forms with two."]}, "run_times": {"this_property": ["r²SCAN single point with independent-particle optics (18 atoms, 294 k-points, 147-point k-mesh for the optics, 163 bands, k·p interpolation between the k-points): 99 s on 4 vCPUs (AMD EPYC)."]}}